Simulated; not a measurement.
{"formula": "C19H15OP", "space_group": "P-1", "property": "refractive index and optical absorption", "method": {"name": "r²SCAN+rVV10 by independent particles, moved to HSE06's gap, without excitons, local fields, phonons or spin–orbit coupling", "program": "dft", "known_error": "In our tests on three crystals of molecules or rare-gas atoms the refractive index was 6 to 9% too high, partly because their relaxed cells are denser than the measured ones."}, "notes": ["Local fields, which are strong in a molecule or a molecular ion, would lower the index most along its bonds, and can halve the birefringence, though they hardly changed a carbonate's.", "The onsets rest on HSE06's gap, which is too narrow in such crystals, and leave out excitons, which lower a real edge and so take back much of that error, or reverse it. In our two tests, that gap lay 0.3 and 0.4 eV above the measured edge of absorption.", "Coordinates of k are in the reciprocal axes of the conventional cell.", "The remaining notes are on the crystal's structure and ground state.", "In a crystal of molecules, the gap in r²SCAN+rVV10 was typically 35 to 45% narrower than by G₀W₀ in our tests."], "caution": "Some of these results are doubtful; see the notes after them.", "values": {"refractive_index_at_long_wavelengths": 1.86, "electronic_permittivity": 3.45, "refractive_index_at_589_nm": 1.93, "refractive_index_at_589_nm_by_polarisation": {"at 9° from c": 1.8, "at 43° from a": 1.96, "at 23° from b": 2.01}, "birefringence_at_long_wavelengths": 0.18, "birefringence_at_589_nm": 0.212, "abbe_number": 15, "onset_of_direct_absorption_at_1_per_μm_eV": 3.26, "onset_above_band_gap_eV": 0.06, "onset_of_direct_absorption_at_10_per_μm_eV": 3.34, "direct_absorption_at_589_nm_per_μm": 0, "efficiency_of_an_ideal_solar_cell_0.5_μm_thick_by_direct_absorption_percent": 1.8}, "structure": {"cell": {"a": 8.304, "b": 10.131, "c": 10.062, "alpha": 106.15, "beta": 102.81, "gamma": 110.89}, "sites": [["C", "2i", 0.0275, 0.0606, 0.3667], ["C", "2i", -0.0055, 0.6981, -0.006], ["C", "2i", 0.0412, 0.1977, 0.4573], ["C", "2i", 0.0843, 0.6314, 0.4433], ["C", "2i", 0.0567, 0.8299, 0.965], ["C", "2i", 0.1153, 0.7779, 0.5492], ["C", "2i", 0.0926, 0.6967, 0.1251], ["C", "2i", 0.145, 0.0531, 0.7335], ["C", "2i", 0.2157, 0.9604, 0.0664], ["C", "2i", 0.2506, 0.8268, 0.2267], ["C", "2i", 0.2921, 0.8936, 0.6501], ["C", "2i", 0.3023, 0.0306, 0.7415], ["C", "2i", 0.3148, 0.9607, 0.1985], ["C", "2i", 0.3627, 0.5878, 0.8779], ["C", "2i", 0.384, 0.7052, 0.8272], ["C", "2i", 0.4549, 0.3835, 0.3207], ["C", "2i", 0.4294, 0.483, 0.8271], ["C", "2i", 0.4781, 0.5021, 0.2714], ["C", "2i", 0.474, 0.7195, 0.7262], ["H", "2i", -0.0187, 0.8317, 0.8631], ["H", "2i", 0.0615, 0.4441, 0.6302], ["H", "2i", 0.1307, 0.4021, 0.0848], ["H", "2i", 0.0447, 0.5946, 0.1491], ["H", "2i", 0.1489, 0.0416, 0.3754], ["H", "2i", 0.1741, 0.2884, 0.5369], ["H", "2i", 0.1566, 0.1601, 0.8066], ["H", "2i", 0.2613, 0.0628, 0.0427], ["H", "2i", 0.2923, 0.5778, 0.9561], ["H", "2i", 0.324, 0.8257, 0.33], ["H", "2i", 0.3288, 0.7848, 0.8655], ["H", "2i", 0.3843, 0.3734, 0.3986], ["H", "2i", 0.4256, 0.5831, 0.312], ["H", "2i", 0.4347, 0.121, 0.8214], ["H", "2i", 0.4098, 0.3902, 0.8649], ["P", "2i", 0.498, 0.8657, 0.6488], ["O", "2i", 0.2039, 0.5908, 0.4306]], "relaxed_in": "r²SCAN+rVV10", "starting_structure": "a measured one from the Crystallography Open Database"}, "ground_state": {"method": "r²SCAN+rVV10", "program": "dft", "energy_above_hull_meV_per_atom": 209, "magnetic_order": "none"}, "notes_on_the_results": {"notes": ["Every transition is moved up by 0.84 eV, which makes the least direct gap 3.19 eV, as in HSE06. That is also its band gap.", "The transition across r²SCAN+rVV10's least direct gap, at the zone-boundary point k = (0, 0.5, −0.5), is forbidden or nearly so: its Kane energy 2|p|²/m is under 0.01 eV. The first transition at that point whose mean Kane energy is 1 eV or more lies 1.56 eV higher.", "Some polarisation reaches 1 per μm at 3.23 eV, but from 3.64 to 4.00 eV none does, and only at 4.25 eV do they all. The first polarisation lies at 44° from a and the last at 39° from b, 73° apart. In between, the strongest absorption falls back to 0.00 per μm, at 3.77 eV.", "Up to 10 eV, the mean ε₂, smoothed by 0.1 eV, has peaks of 1.2 at 3.4 eV, 3.6 at 4.8 eV, 5.8 at 6.1 eV and 1.3 at 7.5 eV.", "Sunlight (AM1.5G) offers 1.1 mA/cm² above the band gap of 3.19 eV, of which a film 500 nm thick on a mirror, with no reflection at its front, absorbs 0.7. With only the radiative loss of a perfect absorber with that gap, a film's efficiency would be 1.8%.", "A weaker band lies below the main absorption, and the onset at 1 per μm may be either's.", "The remaining notes are on the crystal's structure and ground state.", "Its volume ends 8% smaller than in the measured structure from which it began. The calculation leaves out thermal and zero-point expansion."]}, "run_times": {"this_property": ["HSE06 single point with band energies (72 atoms, 12 k-points, bands at 4 k-points): 41 s on 32 vCPUs (Intel Xeon).", "r²SCAN+rVV10 single point with independent-particle optics (72 atoms, 36 k-points, 275 bands, k·p interpolation between the k-points): 2.5 min on 16 vCPUs (Intel Xeon).", "r²SCAN+rVV10 single point with independent-particle optics (72 atoms, 36 k-points, 1 k-point for the optics, 93 empty bands): 32 s on 16 vCPUs (AMD EPYC).", "Together these used 71 vCPU-minutes."]}}